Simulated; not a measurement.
{"formula": "RbMnFeCl5", "space_group": "C2/c", "property": "effective masses", "method": {"name": "r²SCAN+U+rVV10 without spin–orbit coupling or phonons, as the bare bands' conductivity masses, averaged over each edge's carriers at 300 K", "program": "The DFT code and BoltzTraP2 26.3.1"}, "notes": ["A carrier's mass is the harmonic mean over directions.", "The distance to the next band is the least at one k-point, among the states within 0.1 eV of the edge.", "The masses are averaged over magnetic domains.", "The moments are held in their order, which a real crystal may have lost at 300 K. Another order, even of nearly the same energy, can halve or double a heavy mass.", "Values are capped at 50 mₑ. A heavier mass is only rough, and the interpolation's noise can make it far too light.", "These masses can depend strongly on the U, and with the same U two codes differed by a quarter in one of our tests. Real carriers in such a crystal may hop as small polarons, which are left out.", "The remaining notes are on the crystal's structure and ground state.", "In our tests on five chlorides and bromides, the gap in r²SCAN with a U was up to 1.5 eV too narrow.", "r²SCAN+U+rVV10 can choose the wrong magnetic order, or give one to a crystal that really has none."], "caution": "Some of these results are doubtful; see the notes after them.", "values": {"electron_mass_mₑ": "over 50", "electron_masses_by_direction_mₑ": {"along b": "over 50", "along a": "over 50", "normal to the ab plane": "over 50"}, "electron_density_of_states_mass_mₑ": 19, "effective_density_of_conduction_states_at_300_K_per_cm3": 2.1e+21, "distance_to_the_next_conduction_band_of_its_spin_eV": 0.0, "hole_mass_mₑ": 6.1, "hole_masses_by_direction_mₑ": {"at 9° from c": 4.9, "along b": 5.2, "at 9° from the normal to the bc plane": 10}, "hole_density_of_states_mass_mₑ": 4.3, "effective_density_of_valence_states_at_300_K_per_cm3": 2.2e+20, "distance_to_the_next_valence_band_of_its_spin_eV": 0.07}, "structure": {"cell": {"a": 8.542, "b": 11.654, "c": 9.164, "beta": 110.47}, "sites": [["Rb", "4e", 0, 0.3452, 0.25], ["Mn", "4a", 0, 0, 0], ["Fe", "4e", 0, 0.6847, 0.25], ["Cl", "4e", 0, 0.0698, 0.25], ["Cl", "8f", 0.1091, 0.2008, 0.6016], ["Cl", "8f", 0.1886, 0.4269, 0.945]], "relaxed_in": "r²SCAN+U+rVV10 (U = 1.7 eV on Mn and 2.5 eV on Fe)", "starting_structure": "a calculated one from the Alexandria database"}, "ground_state": {"method": "r²SCAN+U+rVV10", "program": "dft", "energy_above_hull_meV_per_atom": 48, "magnetic_order": "antiferromagnetic"}, "notes_on_the_results": {"notes": ["Electrons: 72 mₑ along b, 120 along a and 200 normal to the ab plane, with a harmonic mean of 110. Their density-of-states mass, with all bands and valleys, is 19.3 mₑ. At the edge's own wavevector, the next band of its spin lies 0.02 eV higher. Among the states within 0.1 eV of the edge, that vertical distance falls to zero.", "The magnetic cell is twice as large as the crystal's primitive cell. That folds the bands, so the next band can be the same one, brought from another wavevector."], "on_the_method": {"known_error": "We have no test on magnets or on bands as narrow as its electrons' and holes', whose masses depend strongly on the functional and the U, and whose real carriers often hop as small polarons."}}, "run_times": {"this_property": ["r²SCAN+U+rVV10 single point with band energies, 7 runs (32 atoms, 48 k-points, spin-polarised): from 77 s (bands at 1 k-point) to 7.1 min (bands at 160 k-points) on 16 vCPUs (Intel Xeon), summing to 26 min.", "BoltzTraP2, band interpolation and Boltzmann transport (32 atoms, 16 bands, 194 irreducible k-points): 5 s on 4 vCPUs (AMD EPYC).", "Together these used 6.9 vCPU-hours."]}}